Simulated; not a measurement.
{"formula": "CaSn2S4", "space_group": "Pnma", "property": "spin–orbit splittings at the band edges", "method": {"name": "r²SCAN with spin–orbit coupling", "program": "dft", "known_error": "In our tests on 11 semiconductors with no atom heavier than tellurium, r²SCAN's split-off energies were typically 5% under the measured ones (in Carrier and Wei, arXiv:cond-mat/0403409), while its gaps are usually too narrow, and its spin splittings have had only one test against measurement (Sakano et al., arXiv:1205.3005)."}, "notes": ["The bands, and so the gap, were made self-consistent with spin–orbit coupling, with no atom moved.", "The crystal has an inversion, which with time reversal keeps every level twofold, so no band's spins are split.", "Coordinates of k are in the reciprocal axes of the conventional cell.", "The remaining notes are on the crystal's structure and ground state.", "The gap in r²SCAN+rVV10 is typically 20 to 30% too narrow, by our tests."], "structure": {"cell": {"a": 13.993, "b": 8.152, "c": 6.644}, "sites": [["Ca", "4c", 0.2277, 0.25, 0.488], ["Sn", "4a", 0, 0, 0], ["Sn", "4c", 0.4026, 0.25, 0.9151], ["S", "4c", 0.0626, 0.25, 0.7213], ["S", "4c", 0.4027, 0.25, 0.2725], ["S", "8d", 0.1734, 0.5225, 0.247]], "relaxed_in": "r²SCAN+rVV10", "starting_structure": "a calculated one from the Open Quantum Materials Database"}, "values": {"r²SCAN_gap_without_the_coupling_eV": 1.48, "r²SCAN_gap_with_the_coupling_eV": 1.47, "valence_top_at": "near k = (0, 0.46, 0.35)", "conduction_bottom_at": "near k = (0.06, 0, 0.3)", "valence_spin_splitting_meV": 0, "valence_spin_splitting_coefficient_α_eV_Å": 0, "conduction_spin_splitting_meV": 0, "conduction_spin_splitting_coefficient_α_eV_Å": 0}, "ground_state": {"method": "r²SCAN+rVV10", "program": "dft", "energy_above_hull_meV_per_atom": 79, "magnetic_order": "none"}, "notes_on_the_results": {"notes": ["Without the coupling, neither edge is a threefold level that lies clear of the other bands, so no split-off energy is given."]}, "run_times": {"this_property": ["r²SCAN single point (28 atoms, 18 k-points): 23 s on 4 vCPUs (AMD EPYC).", "r²SCAN single point (28 atoms, 48 k-points): 13 s on 16 vCPUs (AMD EPYC).", "r²SCAN single point with band energies, 3 runs (28 atoms, 18 k-points): from 19 s (bands at 48 k-points) to 40 s (bands at 81 k-points) on 16 vCPUs (AMD EPYC), summing to 84 s.", "r²SCAN+SOC single point with band energies (28 atoms, 18 k-points, with a search for the band edges over many further k-points): 40 s on 16 vCPUs (AMD EPYC).", "Together these used 38 vCPU-minutes."]}}